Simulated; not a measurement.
{"formula": "Sc2CoAgSn2", "space_group": "P3m1", "property": "magnetic moments under pressure", "method": {"name": "r²SCAN, from cells of slightly less and more volume with the shape and atoms relaxed, at 0 K", "program": "dft", "known_error": "In our tests of r²SCAN on three strongly magnetic metals, the net moment's fall with pressure was within 12% of the measured one in two of them, but three times too small in YFe₂, and in 29 crystals whose d ln m/d ln V was 1 or more, another meta-GGA found no magnetic order in half, and typically differed by a factor of two in the rest."}, "notes": ["The values leave out spin–orbit coupling.", "The remaining notes are on the crystal's structure and ground state.", "r²SCAN puts the magnetic metals Cr, Fe and Co too low in energy beside many of their compounds, so one that has been made can seem unstable, most of all where that element is among its competing phases.", "r²SCAN can give a metal moments that are too large, or that the real one lacks, and can choose the wrong order."], "caution": "The crystal's structure or ground state is in some doubt; see the notes after the results.", "values": {"log_moment_slope_with_log_volume": 1.42, "hydrostatic_bulk_modulus_GPa": 79.4}, "structure": {"cell": {"a": 4.489, "c": 6.897}, "sites": [["Sc", "1a", 0, 0, 0], ["Sc", "1a", 0, 0, 0.4762], ["Co", "1b", "1/3", "2/3", 0.1785], ["Ag", "1c", "2/3", "1/3", 0.6627], ["Sn", "1b", "1/3", "2/3", 0.7797], ["Sn", "1c", "2/3", "1/3", 0.2489]], "relaxed_in": "r²SCAN", "starting_structure": "a calculated one, made by putting other elements into a structure from the Materials Project or the Crystallography Open Database and relaxing it with the learned potential PET-OMat"}, "ground_state": {"method": "r²SCAN", "program": "dft", "energy_above_hull_meV_per_atom": 39, "magnetic_order": "antiferromagnetic"}, "notes_on_the_results": {"notes": ["With 2% less and more volume (steps of 0.02 in ln V), and the shape and atoms relaxed, in the same magnetic order, the pressure changes by +1.64 and −1.54 GPa, which is a bulk modulus of 79.4 GPa. Each 1% of volume changes a by 0.23% and c by 0.54%.", "The integral of the spin density's size, which is 0.34 μB per atom, changes by −3.15% when squeezed and by +2.53% when stretched, so d ln m/d ln V is 1.42.", "The remaining notes are on the crystal's structure and ground state.", "In its magnetic order, a distortion shifts atoms by up to 0.02 Å, which is averaged out in the structure that is given."]}, "run_times": {"this_property": ["r²SCAN relaxation in a fixed cell, 9 runs (12 atoms, 384 k-points, spin-polarised): from 36 s (1 step) to 1.8 min (4 steps) on 16 vCPUs (AMD EPYC), summing to 11 min."]}}